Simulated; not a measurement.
{"series": "A free film of zinc blende (F-43m) AlN with (110) faces, 10 layers of cations thick, in a 2×2 cell, at its crystal's own lattice, with both faces ended alike", "what_changes": "the ending", "about": "These values are gathered from the members' own records, and the series may have further members that aren't given here. A pair of members is compared in the methods that have both. The methods disagree on it if two put it in opposite orders, each by more than any stated margin, and it's otherwise too close to tell if one is within that margin. Signs are counted likewise. A percentage is null where the mean size is within the margin. Agreement between methods doesn't show that they're right.", "quantities": [{"quantity": "the mean surface energy of its two faces, against free H2O at 0 K, in J/m²", "methods_and_checks": ["Single points, in VASP unless another code is named, on r²SCAN+rVV10 structures that the learned potential PET-MAD searched, at 0 K with static nuclei. One-shot HSE06 is HSE06's energy and levels on r²SCAN+rVV10's orbitals, without self-consistency. r²SCAN+rVV10's adsorption energies of water, with no vibrations, against 10 heats measured on oxides' powders: 39% off on average (our mark is 25%), and 10 are too large in size; the changes between them are 59% off (mark 50%), and 26 of 33 go the right way. This missed our marks. r²SCAN+rVV10's adsorption energies of water and ammonia, with no vibrations, against 6 from thermal desorption off single faces of TiO2 and MgO: 24% off on average (our mark is 25%), and 5 are too large in size; the changes between them are 40% off (mark 50%), and 6 of 6 go the right way. This met our marks. r²SCAN+rVV10's surface energies with water, against 7 measured on powders: 62% off on average (our mark is 25%), and 0 are too large in size; the changes between them are 92% off (mark 50%), and 13 of 17 go the right way. This missed our marks. A search with twice the effort, from another seed, found a lower form, by over 0.02 J/m², in 3 of 34 films with an ending or moved ions that keep their phase. The largest gain was 0.09 J/m², or 8% of their mean surface energy. The records give the forms so found, but a film with no such start may have missed as much."], "members": [{"member": "3 × (H2O taken up) on each face", "r²SCAN+rVV10": -0.435, "r²SCAN": -0.535, "PBEsol": -0.408, "LDA": -0.579, "one-shot HSE06": -0.397}, {"member": "5 × (H2O taken up) on each face", "r²SCAN+rVV10": -1.65, "r²SCAN": -1.673, "PBEsol": -1.499, "LDA": -1.881, "one-shot HSE06": -1.414}], "agreement": {"margin": 0.02, "all methods": {"on_each_member's_sign": {"agree": 2, "disagree": 0}, "on_each_pair's_order": {"agree": 1, "disagree": 0}}, "r²SCAN against r²SCAN+rVV10": {"on_each_member's_sign": {"agree": 2, "disagree": 0}, "on_each_pair's_order": {"agree": 1, "disagree": 0}, "mean_difference": -0.0615, "mean_absolute_difference_as_percent_of_the_mean_size": 5.9, "mean_absolute_difference_in_changes_between_members_as_percent_of_their_mean_size": 6.3}, "PBEsol against r²SCAN+rVV10": {"on_each_member's_sign": {"agree": 2, "disagree": 0}, "on_each_pair's_order": {"agree": 1, "disagree": 0}, "mean_difference": 0.089, "mean_absolute_difference_as_percent_of_the_mean_size": 8.5, "mean_absolute_difference_in_changes_between_members_as_percent_of_their_mean_size": 10.2}, "LDA against r²SCAN+rVV10": {"on_each_member's_sign": {"agree": 2, "disagree": 0}, "on_each_pair's_order": {"agree": 1, "disagree": 0}, "mean_difference": -0.188, "mean_absolute_difference_as_percent_of_the_mean_size": 18.0, "mean_absolute_difference_in_changes_between_members_as_percent_of_their_mean_size": 7.2}, "one-shot HSE06 against r²SCAN+rVV10": {"on_each_member's_sign": {"agree": 2, "disagree": 0}, "on_each_pair's_order": {"agree": 1, "disagree": 0}, "mean_difference": 0.137, "mean_absolute_difference_as_percent_of_the_mean_size": 13.1, "mean_absolute_difference_in_changes_between_members_as_percent_of_their_mean_size": 16.3}}}, {"quantity": "the film's energy over the compound's usual crystal, against free H2O at 0 K, in meV per cation", "methods_and_checks": ["Single points, in VASP unless another code is named, on r²SCAN+rVV10 structures that the learned potential PET-MAD searched, at 0 K with static nuclei. One-shot HSE06 is HSE06's energy and levels on r²SCAN+rVV10's orbitals, without self-consistency. r²SCAN+rVV10's adsorption energies of water, with no vibrations, against 10 heats measured on oxides' powders: 39% off on average (our mark is 25%), and 10 are too large in size; the changes between them are 59% off (mark 50%), and 26 of 33 go the right way. This missed our marks. r²SCAN+rVV10's adsorption energies of water and ammonia, with no vibrations, against 6 from thermal desorption off single faces of TiO2 and MgO: 24% off on average (our mark is 25%), and 5 are too large in size; the changes between them are 40% off (mark 50%), and 6 of 6 go the right way. This met our marks. r²SCAN+rVV10's surface energies with water, against 7 measured on powders: 62% off on average (our mark is 25%), and 0 are too large in size; the changes between them are 92% off (mark 50%), and 13 of 17 go the right way. This missed our marks. A search with twice the effort, from another seed, found a lower form, by over 0.02 J/m², in 3 of 34 films with an ending or moved ions that keep their phase. The largest gain was 0.09 J/m², or 8% of their mean surface energy. The records give the forms so found, but a film with no such start may have missed as much."], "members": [{"member": "3 × (H2O taken up) on each face", "r²SCAN+rVV10": -25.5, "r²SCAN": -41.9, "PBEsol": -23.8, "LDA": -51.9, "one-shot HSE06": -15.4}, {"member": "5 × (H2O taken up) on each face", "r²SCAN+rVV10": -229.5, "r²SCAN": -233.0, "PBEsol": -207.1, "LDA": -270.6, "one-shot HSE06": -186.1}], "agreement": {"margin": 3.0, "all methods": {"on_each_member's_sign": {"agree": 2, "disagree": 0}, "on_each_pair's_order": {"agree": 1, "disagree": 0}}, "r²SCAN against r²SCAN+rVV10": {"on_each_member's_sign": {"agree": 2, "disagree": 0}, "on_each_pair's_order": {"agree": 1, "disagree": 0}, "mean_difference": -9.95, "mean_absolute_difference_as_percent_of_the_mean_size": 7.8, "mean_absolute_difference_in_changes_between_members_as_percent_of_their_mean_size": 6.3}, "PBEsol against r²SCAN+rVV10": {"on_each_member's_sign": {"agree": 2, "disagree": 0}, "on_each_pair's_order": {"agree": 1, "disagree": 0}, "mean_difference": 12.1, "mean_absolute_difference_as_percent_of_the_mean_size": 9.5, "mean_absolute_difference_in_changes_between_members_as_percent_of_their_mean_size": 10.1}, "LDA against r²SCAN+rVV10": {"on_each_member's_sign": {"agree": 2, "disagree": 0}, "on_each_pair's_order": {"agree": 1, "disagree": 0}, "mean_difference": -33.8, "mean_absolute_difference_as_percent_of_the_mean_size": 26.5, "mean_absolute_difference_in_changes_between_members_as_percent_of_their_mean_size": 7.2}, "one-shot HSE06 against r²SCAN+rVV10": {"on_each_member's_sign": {"agree": 2, "disagree": 0}, "on_each_pair's_order": {"agree": 1, "disagree": 0}, "mean_difference": 26.8, "mean_absolute_difference_as_percent_of_the_mean_size": 21.0, "mean_absolute_difference_in_changes_between_members_as_percent_of_their_mean_size": 16.3}}}, {"quantity": "the film's gap, in eV", "methods_and_checks": ["Single points, in VASP unless another code is named, on r²SCAN+rVV10 structures that the learned potential PET-MAD searched, at 0 K with static nuclei. One-shot HSE06 is HSE06's energy and levels on r²SCAN+rVV10's orbitals, without self-consistency. The crystals' ionisation energies in HSE06, one-shot or self-consistent, against 9 from photoemission on oxides and GaN: 7% off on average (our mark is 10%), and 3 are too large in size; the changes between them are 71% off (mark 50%), and 24 of 27 go the right way. This missed our marks. A search with twice the effort, from another seed, found a lower form, by over 0.02 J/m², in 3 of 34 films with an ending or moved ions that keep their phase. The largest gain was 0.09 J/m², or 8% of their mean surface energy. The records give the forms so found, but a film with no such start may have missed as much. With hydrogen on the faces, the levels depend on which of several nearly tied arrangements is lowest. In 33 of our first 94 watered films with several forms, those within 0.1 eV of each other differed by over 0.5 eV in the vacuum's step, and by up to 1.9 eV, or 30% of an ionisation energy. One-shot gaps are wider than self-consistent ones by 10% in TiO2, 32% in CeO2, and within 5% of them in our other compounds that had both."], "members": [{"member": "3 × (H2O taken up) on each face", "r²SCAN+rVV10": 2.99, "one-shot HSE06": 3.68}, {"member": "5 × (H2O taken up) on each face", "r²SCAN+rVV10": 3.54, "one-shot HSE06": 4.26}, {"member": "3 × (HF taken up) on each face", "r²SCAN+rVV10": 3.12, "one-shot HSE06": 3.83}], "agreement": {"margin": 0.05, "one-shot HSE06 against r²SCAN+rVV10": {"on_each_member's_sign": {"agree": 3, "disagree": 0}, "on_each_pair's_order": {"agree": 3, "disagree": 0}, "mean_difference": 0.707, "mean_absolute_difference_as_percent_of_the_mean_size": 22.0, "mean_absolute_difference_in_changes_between_members_as_percent_of_their_mean_size": 5.5}}}, {"quantity": "the crystal's ionisation energy through the film's faces, as their mean, in eV", "methods_and_checks": ["Single points, in VASP unless another code is named, on r²SCAN+rVV10 structures that the learned potential PET-MAD searched, at 0 K with static nuclei. One-shot HSE06 is HSE06's energy and levels on r²SCAN+rVV10's orbitals, without self-consistency. The crystals' ionisation energies in HSE06, one-shot or self-consistent, against 9 from photoemission on oxides and GaN: 7% off on average (our mark is 10%), and 3 are too large in size; the changes between them are 71% off (mark 50%), and 24 of 27 go the right way. This missed our marks. A search with twice the effort, from another seed, found a lower form, by over 0.02 J/m², in 3 of 34 films with an ending or moved ions that keep their phase. The largest gain was 0.09 J/m², or 8% of their mean surface energy. The records give the forms so found, but a film with no such start may have missed as much. With hydrogen on the faces, the levels depend on which of several nearly tied arrangements is lowest. In 33 of our first 94 watered films with several forms, those within 0.1 eV of each other differed by over 0.5 eV in the vacuum's step, and by up to 1.9 eV, or 30% of an ionisation energy. One-shot gaps are wider than self-consistent ones by 10% in TiO2, 32% in CeO2, and within 5% of them in our other compounds that had both."], "members": [{"member": "3 × (H2O taken up) on each face", "r²SCAN+rVV10": 6.5, "one-shot HSE06": 7.07}, {"member": "5 × (H2O taken up) on each face", "r²SCAN+rVV10": 6.62, "one-shot HSE06": 7.19}, {"member": "3 × (HF taken up) on each face", "r²SCAN+rVV10": 7.99, "one-shot HSE06": 8.56}], "agreement": {"margin": 0.05, "one-shot HSE06 against r²SCAN+rVV10": {"on_each_member's_sign": {"agree": 3, "disagree": 0}, "on_each_pair's_order": {"agree": 3, "disagree": 0}, "mean_difference": 0.57, "mean_absolute_difference_as_percent_of_the_mean_size": 8.1, "mean_absolute_difference_in_changes_between_members_as_percent_of_their_mean_size": 0.0}}}, {"quantity": "the energy of the change from the bare film, against free H2O at 0 K, in eV for each (H2O taken up)", "methods_and_checks": ["Single points, in VASP unless another code is named, on r²SCAN+rVV10 structures that the learned potential PET-MAD searched, at 0 K with static nuclei. One-shot HSE06 is HSE06's energy and levels on r²SCAN+rVV10's orbitals, without self-consistency. r²SCAN+rVV10's adsorption energies of water, with no vibrations, against 10 heats measured on oxides' powders: 39% off on average (our mark is 25%), and 10 are too large in size; the changes between them are 59% off (mark 50%), and 26 of 33 go the right way. This missed our marks. r²SCAN+rVV10's adsorption energies of water and ammonia, with no vibrations, against 6 from thermal desorption off single faces of TiO2 and MgO: 24% off on average (our mark is 25%), and 5 are too large in size; the changes between them are 40% off (mark 50%), and 6 of 6 go the right way. This met our marks. r²SCAN+rVV10's surface energies with water, against 7 measured on powders: 62% off on average (our mark is 25%), and 0 are too large in size; the changes between them are 92% off (mark 50%), and 13 of 17 go the right way. This missed our marks. A search with twice the effort, from another seed, found a lower form, by over 0.02 J/m², in 3 of 34 films with an ending or moved ions that keep their phase. The largest gain was 0.09 J/m², or 8% of their mean surface energy. The records give the forms so found, but a film with no such start may have missed as much."], "members": [{"member": "3 × (H2O taken up) on each face", "r²SCAN+rVV10": -3.566, "r²SCAN": -3.453, "PBEsol": -3.211, "LDA": -3.553, "one-shot HSE06": -3.201}, {"member": "5 × (H2O taken up) on each face", "r²SCAN+rVV10": -2.956, "r²SCAN": -2.836, "PBEsol": -2.66, "LDA": -3.007, "one-shot HSE06": -2.603}], "agreement": {"margin": 0.03, "all methods": {"on_each_member's_sign": {"agree": 2, "disagree": 0}, "on_each_pair's_order": {"agree": 1, "disagree": 0}}, "r²SCAN against r²SCAN+rVV10": {"on_each_member's_sign": {"agree": 2, "disagree": 0}, "on_each_pair's_order": {"agree": 1, "disagree": 0}, "mean_difference": 0.117, "mean_absolute_difference_as_percent_of_the_mean_size": 3.6, "mean_absolute_difference_in_changes_between_members_as_percent_of_their_mean_size": 1.1}, "PBEsol against r²SCAN+rVV10": {"on_each_member's_sign": {"agree": 2, "disagree": 0}, "on_each_pair's_order": {"agree": 1, "disagree": 0}, "mean_difference": 0.325, "mean_absolute_difference_as_percent_of_the_mean_size": 10.0, "mean_absolute_difference_in_changes_between_members_as_percent_of_their_mean_size": 9.7}, "LDA against r²SCAN+rVV10": {"on_each_member's_sign": {"agree": 2, "disagree": 0}, "on_each_pair's_order": {"agree": 1, "disagree": 0}, "mean_difference": -0.019, "mean_absolute_difference_as_percent_of_the_mean_size": 1.0, "mean_absolute_difference_in_changes_between_members_as_percent_of_their_mean_size": 10.5}, "one-shot HSE06 against r²SCAN+rVV10": {"on_each_member's_sign": {"agree": 2, "disagree": 0}, "on_each_pair's_order": {"agree": 1, "disagree": 0}, "mean_difference": 0.359, "mean_absolute_difference_as_percent_of_the_mean_size": 11.0, "mean_absolute_difference_in_changes_between_members_as_percent_of_their_mean_size": 2.0}}}, {"quantity": "the mean surface stress, in N/m", "methods_and_checks": ["Single points, in VASP unless another code is named, on r²SCAN+rVV10 structures that the learned potential PET-MAD searched, at 0 K with static nuclei. One-shot HSE06 is HSE06's energy and levels on r²SCAN+rVV10's orbitals, without self-consistency. It hasn't been checked against measurements. A search with twice the effort, from another seed, found a lower form, by over 0.02 J/m², in 3 of 34 films with an ending or moved ions that keep their phase. The largest gain was 0.09 J/m², or 8% of their mean surface energy. The records give the forms so found, but a film with no such start may have missed as much."], "members": [{"member": "3 × (H2O taken up) on each face", "r²SCAN+rVV10": 1.55}, {"member": "5 × (H2O taken up) on each face", "r²SCAN+rVV10": 0.5}, {"member": "3 × (HF taken up) on each face", "r²SCAN+rVV10": -1.04}]}]}